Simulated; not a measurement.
{"formula": "Rb2Sn2BiP", "space_group": "P3m1", "property": "relaxed structure and formation energy", "method": {"name": "r²SCAN+rVV10", "program": "dft"}, "notes": ["A learned potential took the relaxation's first steps, and DFT finished it. No distortion of lower symmetry was looked for, except any that an order of spins or orbitals brings, so the crystal may be unstable against one.", "The values with spin–orbit coupling rest on a further run, with no atom moved. All the others leave it out.", "The hull is built from a list of measured and predicted phases of these elements, in the same method. Most of those were relaxed by a learned potential and then loosely by DFT, which in a few left the potential's cell as it was.", "Without spin–orbit coupling, which lowers free atoms of Tl, Pb, Bi and Po, the cohesive energy is too high.", "A label such as Rb1 counts that element's sites, in the structure's order.", "Our list of phases has no other structure of this formula, so none was compared."], "caution": "Some of these results are doubtful; see the notes after them.", "structure": {"cell": {"a": 4.283, "c": 13.381}, "sites": [["Rb", "1a", 0, 0, 0], ["Rb", "1b", "1/3", "2/3", 0.4697], ["Sn", "1c", "2/3", "1/3", 0.2601], ["Sn", "1c", "2/3", "1/3", 0.7877], ["Bi", "1a", 0, 0, 0.672], ["P", "1b", "1/3", "2/3", 0.1734]], "relaxed_in": "r²SCAN+rVV10", "before_relaxation": {"source": "a calculated one from the Open Quantum Materials Database", "space_group": "P3m1", "cell": {"a": 4.357, "c": 13.61}, "sites": [["Rb", "1a", 0, 0, 0], ["Rb", "1b", "1/3", "2/3", 0.4655], ["Sn", "1c", "2/3", "1/3", 0.2573], ["Sn", "1c", "2/3", "1/3", 0.783], ["Bi", "1a", 0, 0, 0.6679], ["P", "1b", "1/3", "2/3", 0.1719]]}}, "values": {"formation_energy_eV_per_atom": -0.351, "energy_above_hull_meV_per_atom": 47, "cohesive_energy_eV_per_atom": 2.8, "band_gap_eV": 0.0, "states_at_fermi_level_per_eV_per_atom": 0.03, "unenhanced_sommerfeld_coefficient_mJ_per_K2_per_mol_of_atoms": 0.08, "density_g_per_cm3": 5.06, "volume_Å3_per_atom": 35.43, "magnetic_order": "none", "formation_energy_with_spin_orbit_eV_per_atom": -0.344, "band_gap_with_spin_orbit_eV": 0.0, "states_at_fermi_level_with_spin_orbit_per_eV_per_atom": 0.04, "dimensions_of_bonding": 3, "is_polar": true, "nearest_neighbours_Å": {"Sn–P": 2.73, "Sn–Bi": 2.92, "Rb–P": 3.39, "Rb–Bi": 3.67}, "neighbours": {"Rb1": "3 P at 3.39 Å and 3 Sn at 3.77 Å", "Rb2": "3 Bi at 3.67 Å, 3 Sn at 3.74 Å and 6 Rb at 4.28 Å", "Sn1": "3 P at 2.73 Å and 3 Rb at 3.74 Å", "Sn2": "3 Bi at 2.92 Å and 3 Rb at 3.77 Å", "Bi": "3 Sn at 2.92 Å and 3 Rb at 3.67 Å [1 more Rb at 4.39 Å]", "P": "3 Sn at 2.73 Å and 3 Rb at 3.39 Å [PSn₃Rb₃ octahedron, angles 78 to 103°]"}, "lowest_mixture_of_other_formulas": [{"formula": "RbSnBi", "space_group": "P6_3mc", "share_of_atoms": 0.5, "formation_energy_eV_per_atom": -0.352, "structure_is_from": "Alexandria"}, {"formula": "RbSnP", "space_group": "P6_3mc", "share_of_atoms": 0.5, "formation_energy_eV_per_atom": -0.444, "structure_is_by_analogy": true}], "energy_above_that_mixture_meV_per_atom": 47}, "notes_on_the_results": {"notes": ["The states at the Fermi level are averaged over about 0.1 eV. Its bands overlap so little that this average may be what gives it most of them, so they and the Sommerfeld coefficient are only rough.", "Through its 3 P, Sn1 shares corners with 6 Sn (Sn–P–Sn 103°). That count leaves out Rb and Bi.", "The formation energy is relative to bcc Rb, grey Sn, rhombohedral Bi and black P (measured enthalpies usually start from red P or else from white P, which lies higher).", "No moments survive from a start with parallel spins.", "Any gap is under 0.05 eV, as the valence and conduction bands touch or nearly do.", "With spin–orbit coupling any gap is at most 0.04 eV.", "Its bands, in r²SCAN+rVV10, touch or overlap only slightly, and that functional can close a real gap."], "on_the_method": {"known_error": "On compounds with a large volume per atom in our tests, it missed measured formation enthalpies by 0.06 eV per atom and volumes by 1.7% on average. Its competing phases and elements may have used any of our builds. Put on one zero, their energies agreed within 0.13 meV per atom in nine of ten, but about one magnetic run in fifty ended in another state."}}, "run_times": {"relaxation_and_ground_state": ["The learned potential PET-MAD, first guess at the structure, which DFT may not use (6 atoms): 13 s on 4 vCPUs (Intel Xeon).", "r²SCAN+rVV10 single point, 3 runs (6 atoms): from 9 s (192 k-points, light settings) to 25 s (54 k-points, spin-polarised) on 4 vCPUs (Intel Xeon), summing to 52 s.", "r²SCAN+rVV10 relaxation, 2 runs (6 atoms): 7 s (225 k-points, 7 steps) and 22 s (576 k-points, 4 steps) on 16 vCPUs.", "r²SCAN+rVV10 single point with band energies, 2 runs (6 atoms, 225 k-points): 13 s (bands at 111 k-points) and 27 s (bands at 449 k-points) on 16 vCPUs (Intel Xeon).", "r²SCAN+rVV10 single point with band energies (6 atoms, 225 k-points, bands at 4 k-points): 10 s on 4 vCPUs (Intel Xeon).", "r²SCAN+rVV10 single point with density of states (6 atoms, 144 k-points, 1,152-point k-mesh for the density of states): 14 s on 16 vCPUs (Intel Xeon).", "r²SCAN+rVV10+SOC single point with density of states (6 atoms, 144 k-points, 1,152-point k-mesh for the density of states): 96 s on 16 vCPUs (Intel Xeon).", "r²SCAN+rVV10+SOC single point with band energies, 2 runs (6 atoms, 144 k-points): 14 s (bands at 7 k-points) and 2.3 min (with a search for the band edges over many further k-points) on 16 vCPUs (Intel Xeon).", "Together these used 93 vCPU-minutes."]}}